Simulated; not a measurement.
{"formula": "MoO(OH)", "space_group": "P2_1/m", "property": "Bader charges", "method": {"name": "r²SCAN+U+rVV10 (U = 2.7 eV on Mo), with Bader's analysis of the density", "program": "our DFT code", "known_error": "In our tests on over 100 crystals, our DFT code's and VASP's mean charges of an element differed by 0.01 e in the median, and by about 0.3 e at most, in perchlorates, where our DFT code's match a calculation with all the electrons."}, "notes": ["Sites are numbered by element in the order of the structure's list, and are given only where an element's atoms differ by 0.05 e or more.", "A Bader charge is not an oxidation state: in a salt it's usually smaller, and in an alloy it also counts how the atoms share the space.", "Our own script averages the atoms' charges, and gives any maximum of the density on a bond between two like atoms of a non-metal or metalloid to those atoms.", "The remaining notes are on the crystal's structure and ground state.", "r²SCAN+U+rVV10 can choose the wrong magnetic order, or give one to a crystal that really has none."], "caution": "The crystal's structure or ground state is in some doubt; see the notes after the results.", "values": {"mean_charges_e": {"Mo": 1.96, "O": -1.31, "H": 0.65}, "charges_of_unlike_sites_e": {"O1": -1.33, "O2": -1.28}, "mean_basin_volumes_Å3": {"Mo": 13.3, "O": 13.5, "H": 1.3}}, "structure": {"cell": {"a": 4.877, "b": 3.303, "c": 5.554, "beta": 111.36}, "sites": [["Mo", "2e", 0.003, 0.25, 0.2433], ["O", "2e", 0.2274, 0.25, 0.661], ["O", "2e", 0.7752, 0.25, 0.8392], ["H", "2e", 0.4568, 0.25, 0.7361]], "relaxed_in": "r²SCAN+U+rVV10 (U = 2.7 eV on Mo)", "starting_structure": "a calculated one from the Alexandria database"}, "ground_state": {"method": "r²SCAN+U+rVV10", "program": "our DFT code", "energy_above_hull_meV_per_atom": 0, "magnetic_order": "antiferromagnetic"}, "notes_on_the_results": {"notes": ["The remaining notes are on the crystal's structure and ground state.", "A U works against bonds between atoms of Mo or W, and favours moments in their place. In this crystal, atoms of Mo or W have moments, and their polyhedra share edges or faces. Not all such neighbours really bond. But if these do, their moments, their couplings and the gap may be false, and a form with shorter bonds may be more stable. An oxide may also seem much more stable than it is: of 36 with such moments, the U lowered the energy above the hull in 28, and by over 100 meV per atom in 11.", "The gap in r²SCAN+U+rVV10 may be too narrow, but a U on Mo or W can also open a gap in a crystal that is really a metal."]}, "run_times": {"this_property": ["Our DFT code, r²SCAN+U+rVV10 single point with Bader charges (16 atoms, 252 k-points, spin-polarised): 17 s on 16 vCPUs (AMD EPYC)."]}}